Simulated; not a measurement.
{"formula": "Rb2GeCl5F", "space_group": "I4mm", "property": "relaxed structure and formation energy", "method": {"name": "r²SCAN+rVV10", "program": "dft"}, "notes": ["A learned potential took the relaxation's first steps, and DFT finished it. No distortion of lower symmetry was looked for, except any that an order of spins or orbitals brings, so the crystal may be unstable against one.", "The hull is built from a list of measured and predicted phases of these elements, in the same method. Most of those were relaxed by a learned potential and then loosely by DFT, which in a few left the potential's cell as it was.", "A label such as Cl1 counts that element's sites, in the structure's order.", "The formation energy is relative to bcc Rb, diamond Ge, Cl₂ molecules and F₂ molecules.", "Our list of phases has no other structure of this formula, so none was compared.", "The gap of a halide in r²SCAN+rVV10 is typically 25 to 35% too narrow, by our tests."], "values": {"formation_energy_eV_per_atom": -1.911, "energy_above_hull_meV_per_atom": 21, "cohesive_energy_eV_per_atom": 3.37, "band_gap_eV": 2.82, "gap_is_direct": true, "least_direct_gap_eV": 2.82, "density_g_per_cm3": 3.19, "volume_Å3_per_atom": 25.45, "magnetic_order": "none", "dimensions_of_bonding": 3, "is_polar": true, "nearest_neighbours_Å": {"Ge–F": 1.79, "Ge–Cl": 2.3, "Rb–Cl": 3.41}, "neighbours": {"Rb": "10 Cl (4 at 3.41, 4 at 3.44 and 2 at 3.46 Å) and 2 F at 3.50 Å [RbCl₁₀F₂ cuboctahedron]", "Ge": "1 F at 1.79 Å and 5 Cl (1 at 2.30 and 4 at 2.31 Å) [GeFCl₅ octahedron]", "Cl1": "1 Ge at 2.30 Å and 4 Rb at 3.46 Å", "Cl2": "1 Ge at 2.31 Å and 4 Rb (2 at 3.41 and 2 at 3.44 Å)", "F": "1 Ge at 1.79 Å and 4 Rb at 3.50 Å"}, "lowest_mixture_of_other_formulas": [{"formula": "Rb2GeCl6", "space_group": "Fm-3m", "share_of_atoms": 0.833, "formation_energy_eV_per_atom": -1.708, "structure_is_by_analogy": true}, {"formula": "Rb2GeF6", "space_group": "P-3m1", "share_of_atoms": 0.167, "formation_energy_eV_per_atom": -3.055, "structure_is_from": "the Materials Project"}], "energy_above_that_mixture_meV_per_atom": 21}, "structure": {"cell": {"a": 6.906, "c": 9.605}, "sites": [["Rb", "4b", 0, 0.5, 0], ["Ge", "2a", 0, 0, 0.2491], ["Cl", "2a", 0, 0, 0.4884], ["Cl", "8c", 0.2363, 0.2363, 0.2482], ["F", "2a", 0, 0, 0.0622]], "relaxed_in": "r²SCAN+rVV10", "before_relaxation": {"source": "a calculated one from the Alexandria database", "space_group": "I4mm", "cell": {"a": 7.131, "c": 10.071}, "sites": [["Rb", "4b", 0, 0.5, 0], ["Ge", "2a", 0, 0, 0.2495], ["Cl", "2a", 0, 0, 0.4801], ["Cl", "8c", 0.2315, 0.2315, 0.2475], ["F", "2a", 0, 0, 0.0678]]}}, "notes_on_the_results": {"notes": ["No moments survive from a start with parallel spins.", "The band gap is direct, at Γ."], "on_the_method": {"known_error": "On compounds with a large volume per atom in our tests, it missed measured formation enthalpies by 0.06 eV per atom and volumes by 1.7% on average. Its competing phases and elements may have used any of our builds. Put on one zero, their energies agreed within 0.13 meV per atom in nine of ten, but about one magnetic run in fifty ended in another state."}}, "run_times": {"relaxation_and_ground_state": ["The learned potential PET-MAD, first guess at the structure, which DFT may not use (9 atoms): 15 s on 4 vCPUs (AMD EPYC).", "r²SCAN+rVV10 single point, 2 runs (9 atoms): 20 s (192 k-points) and 24 s (75 k-points, spin-polarised) on 4 vCPUs (Intel Xeon).", "r²SCAN+rVV10 relaxation (9 atoms, 75 k-points, 6 steps): 30 s on 4 vCPUs (Intel Xeon).", "r²SCAN+rVV10 single point with band energies, 2 runs (9 atoms, 75 k-points): 11 s (bands at 3 k-points) and 19 s (bands at 34 k-points) on 4 vCPUs (Intel Xeon).", "Together these used 7.9 vCPU-minutes."]}}